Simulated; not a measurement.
{"material": "amorphous Pr₀.₆Mg₀.₄O₁.₃ on GaN", "family": "amorphous insulators on GaN and silicon carbide", "design": {"channel": "GaN", "host": "Pr", "guest": "Mg", "share": 0.4, "nitrogen": 0}, "what": "one cell of amorphous Pr₀.₆Mg₀.₄O₁.₃", "formula": "Mg17Pr26O56", "method": "Quenched from the melt with the learned potential PET-MAD, which also gave the vibrations, and relaxed with its cell in r²SCAN (our DFT code). The gap with vibrations is from one snapshot, so its difference from the gap at rest is noisy. A gap is at Γ. It passes over one filled level for every 20 anions, and up to as many empty ones that are spread over fewer than ten atoms. The optical permittivity is from r²SCAN in VASP.", "check_against_measurements": {"summary": "Barriers for holes were compared with 18 photoemission values from three groups, mostly of simple oxides on GaN. A change of insulator within one group's values was 0.63 eV off, against 1.03 eV for predicting no change, but among the metal oxides alone it was hardly better than predicting no change. Barriers for electrons failed the same check (1.6 eV off, no better than no change), and oxynitrides, the interface's own dipole and the other properties are unchecked.", "properties": {"barrier for holes": {"bar": "missed, with an error in a change of 0.63 eV, where 0.5 was allowed and predicting no change gives 1.03", "least_change_taken_as_resolved": "0.65 eV"}}, "failed": {"barrier for electrons": "an error in a change of 1.63 eV, against a bar of 0.50 and 1.60 for predicting no change"}}, "known_limit": "Against 12 measured cases on GaN and SiC, ten of this method's conduction edges were within about 0.8 eV, as often high as low. MgO's was about 3 eV too low, and that of an oxide of Al and Ti 1.5 eV too high. So a change in the barrier for electrons between insulators was no better than predicting none. Where our DFT code holds a lanthanide's 4f shell in the core, it uses pslibrary's PAW files with an added f projector. That projector was set by agreement with VASP, so a repeat in VASP isn't wholly independent.", "caveats": ["The learned potential treated Pr as La. DFT has Pr with its 4f shell in the core, so the edges leave out any 4f levels.", "By our own rule, a cell is partly crystallised if its cations' strongest Bragg peak is over half a perfect crystal's. Glassy ones have 0.15 to 0.4 of it, and some lie between.", "The hybrid's gaps of these glasses can miss those of real films by about 2 eV either way. Silica's is 9.9 eV against a measured 8.9 (Afanas'ev and Stesmans, 2000), and MgO's barriers on GaN are 2.3 eV for holes and 0.1 for electrons, against a measured 1.2 and 2.8 (Supardan and colleagues, 2019)."], "quench_ps": 13.8, "partly_crystallised": false, "density_g_cm3": 5.434, "optical_permittivity_zz": 3.813, "gap_ev": {"r2scan": 3.764, "hse06": 4.691, "dielectric_dependent_pbe0": 5.527, "dielectric_dependent_pbe0_with_vibrations": 5.227}, "cations": {"Mg": {"anions_around": 4.412, "median_bond_angstrom": 1.993}, "Pr": {"anions_around": 6.231, "median_bond_angstrom": 2.43}}, "largest_force_left_ev_angstrom": 0.055, "structure_from_learned_potential": {"lattice_angstrom": [[11.544, 0.0, 0.0], [0.0, 11.544, 0.0], [0.0, 0.0, 11.544]], "sites_fractional": [["O", 0.2968, 0.4684, 0.9586], ["Mg", 0.1876, 0.5226, 0.8407], ["Mg", 0.2451, 0.4053, 0.5662], ["O", 0.2887, 0.7497, 0.6706], ["O", 0.4047, 0.3512, 0.5475], ["Pr", 0.841, 0.8725, 0.5321], ["O", 0.3938, 0.7186, 0.9121], ["Mg", 0.5538, 0.5422, 0.1981], ["Pr", 0.5538, 0.7743, 0.4239], ["O", 0.7379, 0.6938, 0.5217], ["Pr", 0.2963, 0.9347, 0.6057], ["O", 0.9647, 0.2187, 0.1611], ["O", 0.0816, 0.396, 0.8528], ["O", 0.1244, 0.6785, 0.8491], ["O", 0.3814, 0.1197, 0.6384], ["Pr", 0.8119, 0.3497, 0.26], ["O", 0.5308, 0.3941, 0.9452], ["O", 0.9136, 0.2296, 0.6561], ["Pr", 0.5709, 0.3415, 0.433], ["O", 0.566, 0.6243, 0.0465], ["O", 0.9189, 0.6996, 0.0918], ["Mg", 0.2495, 0.5405, 0.104], ["O", 0.5969, 0.8818, 0.973], ["O", 0.4379, 0.6222, 0.4914], ["Pr", 0.0518, 0.7676, 0.2522], ["O", 0.1597, 0.2774, 0.6219], ["O", 0.9701, 0.9369, 0.9351], ["O", 0.5945, 0.155, 0.8143], ["Pr", 0.7034, 0.5, 0.9532], ["Pr", 0.9196, 0.0531, 0.281], ["Mg", 0.997, 0.4561, 0.4434], ["Pr", 0.4502, 0.3021, 0.1036], ["O", 0.925, 0.0591, 0.4821], ["O", 0.1318, 0.0459, 0.6384], ["O", 0.556, 0.8602, 0.2353], ["O", 0.7632, 0.9991, 0.1594], ["O", 0.5499, 0.1304, 0.0813], ["Mg", 0.0704, 0.1639, 0.5214], ["O", 0.2445, 0.6993, 0.1779], ["O", 0.3348, 0.9665, 0.0819], ["O", 0.6656, 0.2506, 0.5981], ["Pr", 0.4833, 0.3201, 0.7545], ["Mg", 0.26, 0.781, 0.8348], ["O", 0.7721, 0.3985, 0.7996], ["Pr", 0.5943, 0.0515, 0.6267], ["Pr", 0.9419, 0.7487, 0.8841], ["Mg", 0.3893, 0.6084, 0.6537], ["O", 0.1696, 0.4542, 0.4205], ["Pr", 0.141, 0.0201, 0.0103], ["Pr", 0.1334, 0.3064, 0.2583], ["O", 0.3736, 0.9019, 0.4147], ["Mg", 0.3402, 0.2005, 0.4938], ["O", 0.485, 0.9139, 0.7294], ["O", 0.2005, 0.1556, 0.3994], ["Pr", 0.4276, 0.0357, 0.8983], ["Pr", 0.771, 0.5293, 0.6468], ["O", 0.9718, 0.8112, 0.6842], ["O", 0.7628, 0.9692, 0.7054], ["O", 0.9226, 0.542, 0.3102], ["O", 0.655, 0.648, 0.2835], ["Pr", 0.7361, 0.7927, 0.1571], ["Mg", 0.833, 0.2144, 0.504], ["O", 0.1044, 0.4656, 0.1379], ["Pr", 0.6011, 0.0573, 0.2787], ["O", 0.4494, 0.1771, 0.3557], ["Mg", 0.2206, 0.1621, 0.7358], ["O", 0.842, 0.1651, 0.879], ["Pr", 0.2936, 0.0222, 0.2813], ["Mg", 0.7629, 0.2402, 0.746], ["Pr", 0.5821, 0.7628, 0.815], ["Mg", 0.444, 0.5498, 0.9245], ["Mg", 0.0254, 0.3549, 0.6938], ["Mg", 0.2192, 0.3044, 0.9416], ["O", 0.1311, 0.7227, 0.4286], ["O", 0.6074, 0.3831, 0.2239], ["O", 0.516, 0.5601, 0.7614], ["Pr", 0.7084, 0.0564, 0.9699], ["Mg", 0.9576, 0.5432, 0.1418], ["O", 0.7639, 0.6554, 0.8248], ["O", 0.8733, 0.8404, 0.3154], ["Pr", 0.9548, 0.2966, 0.968], ["O", 0.7361, 0.1899, 0.3567], ["O", 0.3863, 0.4997, 0.2076], ["O", 0.9716, 0.5011, 0.6075], ["O", 0.7462, 0.4471, 0.4525], ["Mg", 0.7796, 0.6007, 0.3833], ["Pr", 0.2887, 0.6034, 0.3632], ["O", 0.1056, 0.1656, 0.8808], ["O", 0.246, 0.2289, 0.1034], ["O", 0.3416, 0.222, 0.8561], ["Pr", 0.9621, 0.0381, 0.7495], ["O", 0.8467, 0.4363, 0.0759], ["O", 0.2475, 0.5205, 0.6827], ["Pr", 0.4207, 0.786, 0.0985], ["Pr", 0.1025, 0.67, 0.6214], ["O", 0.6535, 0.9465, 0.4618], ["O", 0.1004, 0.9635, 0.2195], ["O", 0.2517, 0.9513, 0.8456], ["O", 0.9665, 0.2908, 0.4044]]}, "structure_after_r2scan": {"lattice_angstrom": [[11.394, 0.117, -0.143], [0.117, 11.758, -0.095], [-0.143, -0.095, 11.346]], "sites_fractional": [["O", 0.2999, 0.4669, 0.9578], ["Mg", 0.1834, 0.5245, 0.8419], ["Mg", 0.2443, 0.4054, 0.5711], ["O", 0.2818, 0.7504, 0.6668], ["O", 0.4044, 0.3488, 0.5499], ["Pr", 0.8408, 0.8746, 0.5259], ["O", 0.3955, 0.7191, 0.9031], ["Mg", 0.55, 0.5378, 0.2006], ["Pr", 0.5502, 0.7783, 0.4232], ["O", 0.7363, 0.6975, 0.5258], ["Pr", 0.2971, 0.9347, 0.6116], ["O", 0.9637, 0.2221, 0.1594], ["O", 0.0806, 0.3992, 0.8558], ["O", 0.1211, 0.6799, 0.8524], ["O", 0.3838, 0.1222, 0.6461], ["Pr", 0.8112, 0.3501, 0.2605], ["O", 0.5359, 0.3949, 0.9356], ["O", 0.9162, 0.2283, 0.6562], ["Pr", 0.5672, 0.3322, 0.4286], ["O", 0.5575, 0.6186, 0.0478], ["O", 0.919, 0.7007, 0.0931], ["Mg", 0.2512, 0.537, 0.1049], ["O", 0.6184, 0.8698, 0.9768], ["O", 0.4363, 0.6271, 0.4878], ["Pr", 0.0581, 0.777, 0.243], ["O", 0.1623, 0.2802, 0.6258], ["O", 0.9679, 0.9432, 0.9386], ["O", 0.5958, 0.1452, 0.8178], ["Pr", 0.7034, 0.5058, 0.9491], ["Pr", 0.9252, 0.0563, 0.2796], ["Mg", 0.9952, 0.453, 0.4461], ["Pr", 0.4512, 0.3036, 0.0901], ["O", 0.925, 0.058, 0.4827], ["O", 0.1354, 0.0512, 0.6349], ["O", 0.5493, 0.8647, 0.2354], ["O", 0.7686, 0.9986, 0.159], ["O", 0.5513, 0.1263, 0.0737], ["Mg", 0.0702, 0.1681, 0.5214], ["O", 0.2546, 0.6968, 0.1774], ["O", 0.337, 0.9677, 0.0825], ["O", 0.656, 0.2474, 0.6041], ["Pr", 0.4861, 0.306, 0.7508], ["Mg", 0.2541, 0.7831, 0.8333], ["O", 0.7874, 0.3958, 0.8037], ["Pr", 0.594, 0.0494, 0.6247], ["Pr", 0.9406, 0.7578, 0.8831], ["Mg", 0.389, 0.611, 0.6516], ["O", 0.1681, 0.4481, 0.4216], ["Pr", 0.1439, 0.0301, 0.0108], ["Pr", 0.1332, 0.3068, 0.259], ["O", 0.3696, 0.9024, 0.4227], ["Mg", 0.3372, 0.1998, 0.4987], ["O", 0.488, 0.9122, 0.7238], ["O", 0.1983, 0.1581, 0.3964], ["Pr", 0.4326, 0.037, 0.9015], ["Pr", 0.7661, 0.5289, 0.6494], ["O", 0.9757, 0.819, 0.6829], ["O", 0.7695, 0.9769, 0.7032], ["O", 0.909, 0.5304, 0.3141], ["O", 0.6476, 0.6527, 0.2827], ["Pr", 0.736, 0.7954, 0.1607], ["Mg", 0.833, 0.2097, 0.5031], ["O", 0.1052, 0.4722, 0.1461], ["Pr", 0.604, 0.0568, 0.271], ["O", 0.4503, 0.1663, 0.362], ["Mg", 0.2225, 0.1634, 0.7381], ["O", 0.8454, 0.1639, 0.8796], ["Pr", 0.3006, 0.0239, 0.2842], ["Mg", 0.7663, 0.2399, 0.7468], ["Pr", 0.5806, 0.7595, 0.8132], ["Mg", 0.4441, 0.5489, 0.9172], ["Mg", 0.0222, 0.3559, 0.6955], ["Mg", 0.2157, 0.3059, 0.9409], ["O", 0.1218, 0.7122, 0.4219], ["O", 0.6058, 0.3792, 0.2212], ["O", 0.5266, 0.5633, 0.7567], ["Pr", 0.7215, 0.0465, 0.9639], ["Mg", 0.9531, 0.5451, 0.148], ["O", 0.7673, 0.657, 0.826], ["O", 0.8802, 0.8475, 0.3146], ["Pr", 0.9492, 0.3025, 0.9644], ["O", 0.7326, 0.1913, 0.3562], ["O", 0.3836, 0.4849, 0.2131], ["O", 0.9691, 0.5032, 0.6106], ["O", 0.7338, 0.4462, 0.4575], ["Mg", 0.7683, 0.5951, 0.3882], ["Pr", 0.2837, 0.5943, 0.3629], ["O", 0.1053, 0.1717, 0.8784], ["O", 0.2466, 0.2312, 0.1044], ["O", 0.3468, 0.2202, 0.8678], ["Pr", 0.9671, 0.0403, 0.7478], ["O", 0.8423, 0.4389, 0.0772], ["O", 0.2471, 0.5258, 0.6835], ["Pr", 0.4195, 0.7842, 0.0955], ["Pr", 0.0976, 0.6709, 0.6187], ["O", 0.654, 0.9469, 0.4577], ["O", 0.1047, 0.9671, 0.2162], ["O", 0.2493, 0.9518, 0.8466], ["O", 0.9649, 0.2892, 0.4078]]}, "run_times": ["r²SCAN and HSE06 on the channel's crystal in our DFT code (4 atoms): 11 s on 16 vCPUs (Intel Xeon).", "melt, quench and vibrations of the glass with PET-MAD, 6 runs (99 atoms): 1,389 to 1,573 s each on 4 vCPUs (AMD EPYC).", "r²SCAN relaxation of the glass in our DFT code, 6 runs (99 atoms): 199 to 1,887 s each on 16 vCPUs (Intel Xeon).", "levels of the glass in our DFT code, once with HSE06 and twice with dielectric-dependent PBE0, 6 runs (99 atoms): 348 to 487 s each on 16 vCPUs (Intel Xeon).", "melt and quench of the insulator on the channel with PET-MAD, 10 runs (285 atoms): 791 to 1,974 s each on 16 vCPUs (AMD EPYC, Intel Xeon).", "r²SCAN relaxation of the stack in our DFT code, 10 runs (375 atoms): 391 to 1,023 s each on 16 vCPUs (AMD EPYC, Intel Xeon)."]}